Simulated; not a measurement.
{"series": "CCHCHCHC* → CCHCHCC* + H*, on the clean faces of conductors", "what_changes": "the face", "about": "These values are gathered from the members' own records, and the series may have further members that aren't given here. A pair of members is compared in the methods that have both. The methods disagree on it if two put it in opposite orders, each by more than any stated margin, and it's otherwise too close to tell if one is within that margin. Signs are counted likewise. A percentage is null where the mean size is within the margin. Agreement between methods doesn't show that they're right.", "quantities": [{"quantity": "the reaction's energy, in eV", "methods_and_checks": ["Plane-wave PAW DFT. rev-vdW-DF2 made the structures and vibrations, from starts that learned potentials proposed, and r²SCAN+rVV10, optB88-vdW and RPBE are single points on those structures. optB88-vdW is close kin to rev-vdW-DF2, so their agreement shows little, and RPBE has no dispersion, so it binds large fragments too weakly. A star marks what is adsorbed. Each fragment is alone in its cell on a clean face, where a film that grows is crowded and rough. Energies are electronic, with no zero-point energy unless they say so. Against 9 binding energies of H, O and small molecules on Ru, Rh and Ir, derived from measurements, the mean absolute error was 0.33 eV (29% of the mean size) in rev-vdW-DF2, 0.49 (43%) in r²SCAN+rVV10, 0.33 (29%) in optB88-vdW and 0.29 (25%) in RPBE. In rev-vdW-DF2, all of them were too strong. RPBE's error is mostly that of NH₃ and two alkanes, which it binds too weakly or not at all. In rev-vdW-DF2, 7 differences between them of over 0.2 eV (0.61 on average) were 25% off, and 100% had the right sign. So rev-vdW-DF2 missed our pass mark (0.2 eV and 25%, with differences under 50% off and 85% right in sign). Trends between faces are barely tested. No measured case had a halogen, a precursor or a large ligand, or was on Mo or a compound."], "members": [{"member": "Al₃Sc(111)", "rev-vdW-DF2": 0.43, "r²SCAN+rVV10": 0.37, "optB88-vdW": 0.42, "RPBE": 0.5}, {"member": "CoAl(110)", "note": "CCHCHCHC* has a moment, but r²SCAN+rVV10 would make the whole slab a magnet. So that method ran without spin, and its energy includes rev-vdW-DF2's change with spin, of -0.00 eV.", "rev-vdW-DF2": 0.36, "r²SCAN+rVV10": 0.25, "optB88-vdW": 0.44, "RPBE": 0.56}, {"member": "Cu(111)", "rev-vdW-DF2": 0.62, "r²SCAN+rVV10": 0.46, "optB88-vdW": 0.63, "RPBE": 0.72}, {"member": "D0₂₃-ZrAl₃(110)", "rev-vdW-DF2": 0.2, "r²SCAN+rVV10": 0.18, "optB88-vdW": 0.2, "RPBE": 0.32}, {"member": "Ir(211)", "rev-vdW-DF2": -0.01, "r²SCAN+rVV10": -0.2, "optB88-vdW": 0.1, "RPBE": -0.12}, {"member": "IrAl(110)", "rev-vdW-DF2": 0.66, "r²SCAN+rVV10": 0.67, "optB88-vdW": 0.66, "RPBE": 0.85}, {"member": "Mo(110)", "rev-vdW-DF2": -0.39, "r²SCAN+rVV10": -0.49, "optB88-vdW": -0.32, "RPBE": -0.3}, {"member": "Mo₅Si₃(110)", "rev-vdW-DF2": 0.53, "r²SCAN+rVV10": 0.65, "optB88-vdW": 0.47, "RPBE": 0.55}, {"member": "NiAl(110)", "rev-vdW-DF2": 0.73, "r²SCAN+rVV10": 0.68, "optB88-vdW": 0.74, "RPBE": 0.86}, {"member": "Rh(211)", "rev-vdW-DF2": 0.41, "r²SCAN+rVV10": 0.3, "optB88-vdW": 0.52, "RPBE": 0.51}, {"member": "RhAl(110)", "rev-vdW-DF2": 0.52, "r²SCAN+rVV10": 0.49, "optB88-vdW": 0.52, "RPBE": 0.69}, {"member": "Ru(10-15)", "rev-vdW-DF2": 0.16, "r²SCAN+rVV10": 0.12, "optB88-vdW": 0.21, "RPBE": 0.19}, {"member": "RuAl(110)", "rev-vdW-DF2": 0.33, "r²SCAN+rVV10": 0.19, "optB88-vdW": 0.42, "RPBE": 0.56}], "agreement": {"margin": 0.05, "all methods but RPBE": {"on_each_member's_sign": {"agree": 12, "disagree": 1}, "on_each_pair's_order": {"agree": 59, "disagree": 2, "too_close_to_tell": 17}}, "all methods": {"on_each_member's_sign": {"agree": 12, "disagree": 1}, "on_each_pair's_order": {"agree": 58, "disagree": 5, "too_close_to_tell": 15}}, "r²SCAN+rVV10 against rev-vdW-DF2": {"on_each_member's_sign": {"agree": 12, "disagree": 0, "too_close_to_tell": 1}, "on_each_pair's_order": {"agree": 66, "disagree": 1, "too_close_to_tell": 11}, "mean_difference": -0.0677, "mean_absolute_difference_as_percent_of_the_mean_size": 21.3, "mean_absolute_difference_in_changes_between_members_as_percent_of_their_mean_size": 27.1}, "optB88-vdW against rev-vdW-DF2": {"on_each_member's_sign": {"agree": 12, "disagree": 0, "too_close_to_tell": 1}, "on_each_pair's_order": {"agree": 65, "disagree": 0, "too_close_to_tell": 13}, "mean_difference": 0.0354, "mean_absolute_difference_as_percent_of_the_mean_size": 11.2, "mean_absolute_difference_in_changes_between_members_as_percent_of_their_mean_size": 18.0}, "RPBE against rev-vdW-DF2": {"on_each_member's_sign": {"agree": 12, "disagree": 0, "too_close_to_tell": 1}, "on_each_pair's_order": {"agree": 63, "disagree": 2, "too_close_to_tell": 13}, "mean_difference": 0.103, "mean_absolute_difference_as_percent_of_the_mean_size": 29.2, "mean_absolute_difference_in_changes_between_members_as_percent_of_their_mean_size": 29.8}}}, {"quantity": "the barrier, as the rise from the reactants to the highest of them, the top and the products, in eV", "methods_and_checks": ["Plane-wave PAW DFT. rev-vdW-DF2 made the structures and vibrations, from starts that learned potentials proposed, and r²SCAN+rVV10, optB88-vdW and RPBE are single points on those structures. optB88-vdW is close kin to rev-vdW-DF2, so their agreement shows little, and RPBE has no dispersion, so it binds large fragments too weakly. A star marks what is adsorbed. Each fragment is alone in its cell on a clean face, where a film that grows is crowded and rough. Energies are electronic, with no zero-point energy unless they say so. Against 15 barriers of small molecules on Ru, Rh, Ir and NiAl, derived from measurements (three are those of functionals that match molecular beams, one of them RPBE), the mean absolute error was 0.41 eV (46% of the mean size) in rev-vdW-DF2, 0.50 (55%) in r²SCAN+rVV10, 0.35 (39%) in optB88-vdW and 0.16 (18%) in RPBE. On average rev-vdW-DF2 put the 7 from the gas 0.56 eV (77%) too low, the 5 splittings on the surface 0.29 eV (31%) too low and the 3 recombinations 0.28 eV (22%) too high. In rev-vdW-DF2, 29 differences between them of over 0.2 eV (0.87 on average) were 58% off, and 86% had the right sign. So rev-vdW-DF2 missed our pass mark (0.2 eV and 25%, with differences under 50% off and 85% right in sign). RPBE met it. Trends between faces are barely tested. No measured case had a halogen, a precursor or a large ligand, or was on Mo or a silicide."], "members": [{"member": "Al₃Sc(111)", "rev-vdW-DF2": 1.2, "r²SCAN+rVV10": 1.2, "optB88-vdW": 1.27, "RPBE": 1.37}, {"member": "CoAl(110)", "note": "CCHCHCHC* has a moment, but r²SCAN+rVV10 would make the whole slab a magnet. So that method ran without spin, and its energy includes rev-vdW-DF2's change with spin, of -0.00 eV.", "rev-vdW-DF2": 1.83, "r²SCAN+rVV10": 1.78, "optB88-vdW": 1.93, "RPBE": 2.08}, {"member": "Cu(111)", "rev-vdW-DF2": 1.77, "r²SCAN+rVV10": 1.7, "optB88-vdW": 1.84, "RPBE": 1.92}, {"member": "D0₂₃-ZrAl₃(110)", "rev-vdW-DF2": 1.01, "r²SCAN+rVV10": 1.13, "optB88-vdW": 1.05, "RPBE": 1.18}, {"member": "Ir(211)", "rev-vdW-DF2": 0.83, "r²SCAN+rVV10": 0.75, "optB88-vdW": 0.96, "RPBE": 0.91}, {"member": "IrAl(110)", "rev-vdW-DF2": 1.93, "r²SCAN+rVV10": 1.96, "optB88-vdW": 1.97, "RPBE": 2.13}, {"member": "Mo(110)", "rev-vdW-DF2": 0.6, "r²SCAN+rVV10": 0.59, "optB88-vdW": 0.69, "RPBE": 0.72}, {"member": "Mo₅Si₃(110)", "rev-vdW-DF2": 1.5, "r²SCAN+rVV10": 1.65, "optB88-vdW": 1.49, "RPBE": 1.44}, {"member": "NiAl(110)", "rev-vdW-DF2": 2.03, "r²SCAN+rVV10": 2.03, "optB88-vdW": 2.14, "RPBE": 2.31}, {"member": "Rh(211)", "rev-vdW-DF2": 1.03, "r²SCAN+rVV10": 0.99, "optB88-vdW": 1.15, "RPBE": 1.13}, {"member": "RhAl(110)", "rev-vdW-DF2": 1.76, "r²SCAN+rVV10": 1.78, "optB88-vdW": 1.79, "RPBE": 1.94}, {"member": "Ru(10-15)", "rev-vdW-DF2": 0.88, "r²SCAN+rVV10": 0.92, "optB88-vdW": 0.94, "RPBE": 0.94}, {"member": "RuAl(110)", "rev-vdW-DF2": 1.29, "r²SCAN+rVV10": 1.18, "optB88-vdW": 1.42, "RPBE": 1.5}], "agreement": {"margin": 0.05, "all methods but RPBE": {"on_each_member's_sign": {"agree": 13, "disagree": 0}, "on_each_pair's_order": {"agree": 70, "disagree": 1, "too_close_to_tell": 7}}, "all methods": {"on_each_member's_sign": {"agree": 13, "disagree": 0}, "on_each_pair's_order": {"agree": 69, "disagree": 2, "too_close_to_tell": 7}}, "r²SCAN+rVV10 against rev-vdW-DF2": {"on_each_member's_sign": {"agree": 13, "disagree": 0}, "on_each_pair's_order": {"agree": 71, "disagree": 0, "too_close_to_tell": 7}, "mean_difference": 0.0, "mean_absolute_difference_as_percent_of_the_mean_size": 4.1, "mean_absolute_difference_in_changes_between_members_as_percent_of_their_mean_size": 15.4}, "optB88-vdW against rev-vdW-DF2": {"on_each_member's_sign": {"agree": 13, "disagree": 0}, "on_each_pair's_order": {"agree": 74, "disagree": 0, "too_close_to_tell": 4}, "mean_difference": 0.0754, "mean_absolute_difference_as_percent_of_the_mean_size": 5.7, "mean_absolute_difference_in_changes_between_members_as_percent_of_their_mean_size": 9.0}, "RPBE against rev-vdW-DF2": {"on_each_member's_sign": {"agree": 13, "disagree": 0}, "on_each_pair's_order": {"agree": 73, "disagree": 1, "too_close_to_tell": 4}, "mean_difference": 0.147, "mean_absolute_difference_as_percent_of_the_mean_size": 11.5, "mean_absolute_difference_in_changes_between_members_as_percent_of_their_mean_size": 18.0}}}]}